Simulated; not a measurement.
{"formula": "KCdZn2(BO3)2F", "space_group": "P-31c", "property": "elastic stiffness", "method": {"name": "r²SCAN, from the stresses under strains of about 1% with the atoms relaxed, at 0 K", "program": "dft", "known_error": "In our tests of r²SCAN on semiconductors and insulators without moments, the bulk modulus was typically 6% from the measured one (167 crystals), and the shear modulus 4%, mostly too high (57)."}, "notes": ["The constants are the independent ones, in Voigt's notation, with x along a and y in the plane of a and b.", "The first three moduli are a polycrystal's, as Hill's means of Reuss's and Voigt's bounds, and they give the sound speeds and the Debye temperature. The hydrostatic bulk modulus is a single crystal's, in the limit of zero pressure. The minimum conductivity is Cahill's estimate of what vibrations alone would carry in the same solid fully disordered, at high temperature, and isn't the crystal's.", "An elastically stable crystal can still have unstable vibrations.", "The remaining notes are on the crystal's structure and ground state.", "The gap in r²SCAN is typically 20 to 30% too narrow, by our tests."], "values": {"bulk_modulus_GPa": 89.8, "shear_modulus_GPa": 33.8, "young_modulus_GPa": 90.0, "poisson_ratio": 0.33, "elastically_stable": true, "elastic_constants_GPa": {"C11": 194, "C12": 93.6, "C13": 52.8, "C33": 95.0, "C44": 20.6, "C15": -3.8}, "density_g_per_cm3": 4.21, "hydrostatic_bulk_modulus_GPa": 81.6, "bulk_modulus_bounds_GPa": [81.6, 98.0], "shear_modulus_bounds_GPa": [30.2, 37.3], "universal_anisotropy_index": 1.4, "bulk_over_shear_modulus": 2.66, "young_moduli_along_x_y_z_GPa": [139, 139, 75.6], "linear_compressibilities_along_x_y_z_per_TPa": [1.94, 1.94, 8.37], "longitudinal_sound_speed_km_per_s": 5.66, "transverse_sound_speed_km_per_s": 2.83, "mean_sound_speed_km_per_s": 3.18, "debye_temperature_K": 405, "minimum_lattice_thermal_conductivity_W_per_m_K": 1.2}, "structure": {"cell": {"a": 5.026, "c": 15.094}, "sites": [["K", "2a", 0, 0, 0.25], ["Cd", "2b", 0, 0, 0], ["Zn", "4f", "1/3", "2/3", 0.1165], ["B", "4f", "1/3", "2/3", 0.5953], ["O", "12i", 0.0671, 0.3856, 0.5956], ["F", "2c", "1/3", "2/3", 0.25]], "relaxed_in": "r²SCAN", "starting_structure": "a measured one from the Crystallography Open Database"}, "ground_state": {"method": "r²SCAN", "program": "dft", "energy_above_hull_meV_per_atom": 0, "magnetic_order": "none"}, "run_times": {"this_property": ["r²SCAN relaxation in a fixed cell for the elastic constants, 5 runs (26 atoms, 75 k-points): from 10 s (3 steps) to 23 s (5 steps) on 16 vCPUs (AMD EPYC), summing to 94 s."]}}